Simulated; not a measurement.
{"formula": "KCaCoCl5", "space_group": "C2/c", "property": "band gap", "method": {"name": "HSE06, without phonons or spin–orbit coupling", "program": "dft", "known_error": "In our tests on 44 magnetic insulators of 3d metals, HSE06 missed the measured gap, mostly an edge of absorption, by 0.7 eV on average, and was usually too wide."}, "notes": ["Whether the gap is direct is judged in the zone of the magnetic cell, which is twice as large as the crystal's primitive cell and folds its bands.", "Excitations within a partly filled d shell can absorb light far below this gap.", "The remaining notes are on the crystal's structure and ground state.", "r²SCAN+U+rVV10 can choose the wrong magnetic order, or give one to a crystal that really has none."], "caution": "The crystal's structure or ground state is in some doubt; see the notes after the results.", "structure": {"cell": {"a": 8.725, "b": 11.749, "c": 9.507, "beta": 112.68}, "sites": [["K", "4e", 0, 0.3503, 0.25], ["Ca", "4a", 0, 0, 0], ["Co", "4e", 0, 0.6828, 0.25], ["Cl", "4e", 0, 0.0934, 0.25], ["Cl", "8f", 0.1249, 0.2085, 0.6267], ["Cl", "8f", 0.1756, 0.4306, 0.9401]], "relaxed_in": "r²SCAN+U+rVV10 (U = 2.3 eV on Co)", "starting_structure": "a calculated one from the Alexandria database"}, "values": {"band_gap_eV": 4.83, "gap_type": "indirect, but nearly direct", "least_direct_gap_eV": 4.86, "sizes_of_the_largest_moments_within_atomic_spheres_μB": {"Co": 2.61}}, "ground_state": {"method": "r²SCAN+U+rVV10", "program": "dft", "energy_above_hull_meV_per_atom": 40, "band_gap_eV": 3.79, "magnetic_order": "antiferromagnetic", "kind_of_order_is_decided_in_this_method": false}, "notes_on_the_results": {"notes": ["The remaining notes are on the crystal's structure and ground state.", "The magnetic order is undecided, since the lowest states are too close to rank with confidence.", "The gap depends on the order: in r²SCAN+U+rVV10 and on the same k-points, another state, with a net moment of 3.0 μB per formula unit, has a gap that is 0.08 eV narrower."]}, "run_times": {"this_property": ["HSE06 single point with band energies (32 atoms, 8 k-points, bands at 5 k-points, spin-polarised): 2.2 min on 32 vCPUs (Intel Xeon)."]}}